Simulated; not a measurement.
{"material": "amorphous Sr₀.₇Al₀.₃O₀.₈₄N₀.₂₁ on 4H-SiC", "family": "amorphous insulators on GaN and silicon carbide", "design": {"channel": "4H-SiC", "host": "Sr", "guest": "Al", "share": 0.3, "nitrogen": 0.2}, "what": "one periodic stack of amorphous Sr₀.₇Al₀.₃O₀.₈₄N₀.₂₁ and 4H-SiC(0001), with two interfaces", "formula": "Al15Sr35C120H24N13O50Si120", "method": "Quenched from the melt with the learned potential PET-MAD, and partly relaxed in r²SCAN with the channel's inner planes held. The barriers use this stack's line-up, HSE06 edges for the channel, and dielectric-dependent PBE0 edges for the vibrating glass. The channel is two mirrored halves, whose backs are capped with hydrogen and face each other across a gap.", "check_against_measurements": {"summary": "Barriers for holes were compared with 18 photoemission values from three groups, mostly of simple oxides on GaN. A change of insulator within one group's values was 0.63 eV off, against 1.03 eV for predicting no change, but among the metal oxides alone it was hardly better than predicting no change. Barriers for electrons failed the same check (1.6 eV off, no better than no change), and oxynitrides, the interface's own dipole and the other properties are unchecked.", "properties": {"barrier for holes": {"bar": "missed, with an error in a change of 0.63 eV, where 0.5 was allowed and predicting no change gives 1.03", "least_change_taken_as_resolved": "0.65 eV"}}, "failed": {"barrier for electrons": "an error in a change of 1.63 eV, against a bar of 0.50 and 1.60 for predicting no change"}}, "known_limit": "Against 12 measured cases on GaN and SiC, ten of this method's conduction edges were within about 0.8 eV, as often high as low. MgO's was about 3 eV too low, and that of an oxide of Al and Ti 1.5 eV too high. So a change in the barrier for electrons between insulators was no better than predicting none.", "caveats": ["By our own rule, a cell is partly crystallised if its cations' strongest Bragg peak is over half a perfect crystal's. Glassy ones have 0.15 to 0.4 of it, and some lie between.", "The hybrid's gaps of these glasses can miss those of real films by about 2 eV either way. Silica's is 9.9 eV against a measured 8.9 (Afanas'ev and Stesmans, 2000), and MgO's barriers on GaN are 2.3 eV for holes and 0.1 for electrons, against a measured 1.2 and 2.8 (Supardan and colleagues, 2019)."], "quench_ps": 13.8, "partly_crystallised": false, "strongest_bragg_peak_of_the_cations": 0.135, "barriers_ev": {"electrons": -1.255, "holes": 1.222}, "r2scan_gap_at_one_k_point_ev": 0.099, "largest_force_left_ev_angstrom": 0.184, "structure_from_learned_potential": {"lattice_angstrom": [[9.228, 5.328, 0.0], [-9.228, 5.328, 0.0], [0.0, 0.0, 52.019]], "sites_fractional": [["Si", 0.0001, 0.4998, 0.5177], ["Si", 0.1628, 0.835, 0.5281], ["Si", 0.0094, 0.0093, 0.5311], ["Si", 0.1726, 0.3402, 0.5274], ["Si", 0.3338, 0.6686, 0.5256], ["Si", 0.344, 0.1753, 0.5293], ["Si", 0.4988, 0.5095, 0.5278], ["Si", 0.6662, 0.8368, 0.5258], ["Si", 0.4976, 0.0037, 0.5258], ["Si", 0.6742, 0.3363, 0.5279], ["Si", 0.8287, 0.6735, 0.5308], ["Si", 0.8275, 0.1625, 0.528], ["C", 0.1671, 0.6694, 0.5142], ["C", 0.3313, 0.0018, 0.5153], ["C", 0.173, 0.1719, 0.5156], ["C", 0.3337, 0.5051, 0.5136], ["C", 0.4991, 0.8372, 0.5138], ["C", 0.5081, 0.3419, 0.516], ["C", 0.6665, 0.6709, 0.5147], ["C", 0.8373, 0.0027, 0.5158], ["C", 0.666, 0.1679, 0.5145], ["C", 0.8354, 0.5058, 0.5151], ["C", 0.9983, 0.8369, 0.5164], ["C", 0.9974, 0.3305, 0.5149], ["Si", 0.1676, 0.6683, 0.4775], ["Si", 0.3323, 0.0009, 0.4789], ["Si", 0.1681, 0.1668, 0.4795], ["Si", 0.3341, 0.5005, 0.4782], ["Si", 0.5002, 0.8339, 0.4781], ["Si", 0.5008, 0.3345, 0.4794], ["Si", 0.6672, 0.6676, 0.4789], ["Si", 0.8349, 0.0003, 0.4792], ["Si", 0.666, 0.1664, 0.4785], ["Si", 0.8322, 0.5015, 0.4781], ["Si", 0.9993, 0.8351, 0.4798], ["Si", 0.9993, 0.331, 0.4779], ["C", 0.1667, 0.5, 0.4664], ["C", 0.3333, 0.8333, 0.4664], ["C", 0.1667, 1.0, 0.4664], ["C", 0.3333, 0.3333, 0.4664], ["C", 0.5, 0.6667, 0.4664], ["C", 0.5, 0.1667, 0.4664], ["C", 0.6667, 0.5, 0.4664], ["C", 0.8333, 0.8333, 0.4664], ["C", 0.6667, 1.0, 0.4664], ["C", 0.8333, 0.3333, 0.4664], ["C", 0.0, 0.6667, 0.4664], ["C", 0.0, 0.1667, 0.4664], ["Si", 0.1667, 0.5, 0.43], ["Si", 0.3333, 0.8333, 0.43], ["Si", 0.1667, 1.0, 0.43], ["Si", 0.3333, 0.3333, 0.43], ["Si", 0.5, 0.6667, 0.43], ["Si", 0.5, 0.1667, 0.43], ["Si", 0.6667, 0.5, 0.43], ["Si", 0.8333, 0.8333, 0.43], ["Si", 0.6667, 1.0, 0.43], ["Si", 0.8333, 0.3333, 0.43], ["Si", 0.0, 0.6667, 0.43], ["Si", 0.0, 0.1667, 0.43], ["C", 0.1667, 0.6667, 0.4179], ["C", 0.3333, 0.0, 0.4179], ["C", 0.1667, 0.1667, 0.4179], ["C", 0.3333, 0.5, 0.4179], ["C", 0.5, 0.8333, 0.4179], ["C", 0.5, 0.3333, 0.4179], ["C", 0.6667, 0.6667, 0.4179], ["C", 0.8333, 0.0, 0.4179], ["C", 0.6667, 0.1667, 0.4179], ["C", 0.8333, 0.5, 0.4179], ["C", 0.0, 0.8333, 0.4179], ["C", 0.0, 0.3333, 0.4179], ["Si", 0.1667, 0.6667, 0.3816], ["Si", 0.3333, 0.0, 0.3816], ["Si", 0.1667, 0.1667, 0.3816], ["Si", 0.3333, 0.5, 0.3816], ["Si", 0.5, 0.8333, 0.3816], ["Si", 0.5, 0.3333, 0.3816], ["Si", 0.6667, 0.6667, 0.3816], ["Si", 0.8333, 0.0, 0.3816], ["Si", 0.6667, 0.1667, 0.3816], ["Si", 0.8333, 0.5, 0.3816], ["Si", 0.0, 0.8333, 0.3816], ["Si", 0.0, 0.3333, 0.3816], ["C", 1.0, 0.5, 0.3696], ["C", 0.1667, 0.8333, 0.3696], ["C", 0.0, 0.0, 0.3696], ["C", 0.1667, 0.3333, 0.3696], ["C", 0.3333, 0.6667, 0.3696], ["C", 0.3333, 0.1667, 0.3696], ["C", 0.5, 0.5, 0.3696], ["C", 0.6667, 0.8333, 0.3696], ["C", 0.5, 1.0, 0.3696], ["C", 0.6667, 0.3333, 0.3696], ["C", 0.8333, 0.6667, 0.3696], ["C", 0.8333, 0.1667, 0.3696], ["Si", 1.0, 0.5, 0.3332], ["Si", 0.1667, 0.8333, 0.3332], ["Si", 0.0, 0.0, 0.3332], ["Si", 0.1667, 0.3333, 0.3332], ["Si", 0.3333, 0.6667, 0.3332], ["Si", 0.3333, 0.1667, 0.3332], ["Si", 0.5, 0.5, 0.3332], ["Si", 0.6667, 0.8333, 0.3332], ["Si", 0.5, 1.0, 0.3332], ["Si", 0.6667, 0.3333, 0.3332], ["Si", 0.8333, 0.6667, 0.3332], ["Si", 0.8333, 0.1667, 0.3332], ["C", 0.1667, 0.6667, 0.3211], ["C", 0.3333, 0.0, 0.3211], ["C", 0.1667, 0.1667, 0.3211], ["C", 0.3333, 0.5, 0.3211], ["C", 0.5, 0.8333, 0.3211], ["C", 0.5, 0.3333, 0.3211], ["C", 0.6667, 0.6667, 0.3211], ["C", 0.8333, 0.0, 0.3211], ["C", 0.6667, 0.1667, 0.3211], ["C", 0.8333, 0.5, 0.3211], ["C", 0.0, 0.8333, 0.3211], ["C", 0.0, 0.3333, 0.3211], ["H", 0.1667, 0.6667, 0.3005], ["H", 0.3333, 0.0, 0.3005], ["H", 0.1667, 0.1667, 0.3005], ["H", 0.3333, 0.5, 0.3005], ["H", 0.5, 0.8333, 0.3005], ["H", 0.5, 0.3333, 0.3005], ["H", 0.6667, 0.6667, 0.3005], ["H", 0.8333, 0.0, 0.3005], ["H", 0.6667, 0.1667, 0.3005], ["H", 0.8333, 0.5, 0.3005], ["H", 0.0, 0.8333, 0.3005], ["H", 0.0, 0.3333, 0.3005], ["Si", 0.9991, 0.4986, 0.9997], ["Si", 0.1675, 0.8349, 0.0003], ["Si", 0.0084, 0.0064, 0.9976], ["Si", 0.1694, 0.336, 0.9975], ["Si", 0.3345, 0.6716, 0.9993], ["Si", 0.3542, 0.1687, 0.0043], ["Si", 0.5027, 0.5007, 0.996], ["Si", 0.6719, 0.8446, 0.9947], ["Si", 0.5002, 0.0231, 0.0033], ["Si", 0.6425, 0.3112, 0.0025], ["Si", 0.834, 0.6692, 0.9989], ["Si", 0.83, 0.1743, 0.9998], ["C", 0.1651, 0.6663, 0.0121], ["C", 0.3266, 0.9944, 0.0153], ["C", 0.1778, 0.1717, 0.0105], ["C", 0.3363, 0.5047, 0.0102], ["C", 0.5015, 0.8442, 0.0094], ["C", 0.5013, 0.3431, 0.0149], ["C", 0.6672, 0.6721, 0.0096], ["C", 0.8387, 0.0076, 0.0101], ["C", 0.671, 0.1686, 0.0159], ["C", 0.8248, 0.4926, 0.0094], ["C", 0.0001, 0.8344, 0.0119], ["C", 0.0027, 0.3352, 0.0114], ["Si", 0.1665, 0.6662, 0.0483], ["Si", 0.3315, 0.9982, 0.0502], ["Si", 0.1684, 0.1677, 0.0478], ["Si", 0.3341, 0.5007, 0.0472], ["Si", 0.5009, 0.8353, 0.0474], ["Si", 0.5004, 0.3362, 0.0498], ["Si", 0.6666, 0.6682, 0.0468], ["Si", 0.834, 0.0006, 0.047], ["Si", 0.6679, 0.1667, 0.0504], ["Si", 0.8312, 0.4983, 0.0477], ["Si", 0.9995, 0.8338, 0.048], ["Si", 0.001, 0.3336, 0.0479], ["C", 0.1667, 0.5, 0.0604], ["C", 0.3333, 0.8333, 0.0604], ["C", 0.1667, 1.0, 0.0604], ["C", 0.3333, 0.3333, 0.0604], ["C", 0.5, 0.6667, 0.0604], ["C", 0.5, 0.1667, 0.0604], ["C", 0.6667, 0.5, 0.0604], ["C", 0.8333, 0.8333, 0.0604], ["C", 0.6667, 1.0, 0.0604], ["C", 0.8333, 0.3333, 0.0604], ["C", 0.0, 0.6667, 0.0604], ["C", 0.0, 0.1667, 0.0604], ["Si", 0.1667, 0.5, 0.0968], ["Si", 0.3333, 0.8333, 0.0968], ["Si", 0.1667, 1.0, 0.0968], ["Si", 0.3333, 0.3333, 0.0968], ["Si", 0.5, 0.6667, 0.0968], ["Si", 0.5, 0.1667, 0.0968], ["Si", 0.6667, 0.5, 0.0968], ["Si", 0.8333, 0.8333, 0.0968], ["Si", 0.6667, 1.0, 0.0968], ["Si", 0.8333, 0.3333, 0.0968], ["Si", 0.0, 0.6667, 0.0968], ["Si", 0.0, 0.1667, 0.0968], ["C", 0.1667, 0.6667, 0.1089], ["C", 0.3333, 0.0, 0.1089], ["C", 0.1667, 0.1667, 0.1089], ["C", 0.3333, 0.5, 0.1089], ["C", 0.5, 0.8333, 0.1089], ["C", 0.5, 0.3333, 0.1089], ["C", 0.6667, 0.6667, 0.1089], ["C", 0.8333, 0.0, 0.1089], ["C", 0.6667, 0.1667, 0.1089], ["C", 0.8333, 0.5, 0.1089], ["C", 0.0, 0.8333, 0.1089], ["C", 0.0, 0.3333, 0.1089], ["Si", 0.1667, 0.6667, 0.1452], ["Si", 0.3333, 0.0, 0.1452], ["Si", 0.1667, 0.1667, 0.1452], ["Si", 0.3333, 0.5, 0.1452], ["Si", 0.5, 0.8333, 0.1452], ["Si", 0.5, 0.3333, 0.1452], ["Si", 0.6667, 0.6667, 0.1452], ["Si", 0.8333, 0.0, 0.1452], ["Si", 0.6667, 0.1667, 0.1452], ["Si", 0.8333, 0.5, 0.1452], ["Si", 0.0, 0.8333, 0.1452], ["Si", 0.0, 0.3333, 0.1452], ["C", 1.0, 0.5, 0.1572], ["C", 0.1667, 0.8333, 0.1572], ["C", 0.0, 0.0, 0.1572], ["C", 0.1667, 0.3333, 0.1572], ["C", 0.3333, 0.6667, 0.1572], ["C", 0.3333, 0.1667, 0.1572], ["C", 0.5, 0.5, 0.1572], ["C", 0.6667, 0.8333, 0.1572], ["C", 0.5, 1.0, 0.1572], ["C", 0.6667, 0.3333, 0.1572], ["C", 0.8333, 0.6667, 0.1572], ["C", 0.8333, 0.1667, 0.1572], ["Si", 1.0, 0.5, 0.1936], ["Si", 0.1667, 0.8333, 0.1936], ["Si", 0.0, 0.0, 0.1936], ["Si", 0.1667, 0.3333, 0.1936], ["Si", 0.3333, 0.6667, 0.1936], ["Si", 0.3333, 0.1667, 0.1936], ["Si", 0.5, 0.5, 0.1936], ["Si", 0.6667, 0.8333, 0.1936], ["Si", 0.5, 1.0, 0.1936], ["Si", 0.6667, 0.3333, 0.1936], ["Si", 0.8333, 0.6667, 0.1936], ["Si", 0.8333, 0.1667, 0.1936], ["C", 0.1667, 0.6667, 0.2057], ["C", 0.3333, 0.0, 0.2057], ["C", 0.1667, 0.1667, 0.2057], ["C", 0.3333, 0.5, 0.2057], ["C", 0.5, 0.8333, 0.2057], ["C", 0.5, 0.3333, 0.2057], ["C", 0.6667, 0.6667, 0.2057], ["C", 0.8333, 0.0, 0.2057], ["C", 0.6667, 0.1667, 0.2057], ["C", 0.8333, 0.5, 0.2057], ["C", 0.0, 0.8333, 0.2057], ["C", 0.0, 0.3333, 0.2057], ["H", 0.1667, 0.6667, 0.2263], ["H", 0.3333, 0.0, 0.2263], ["H", 0.1667, 0.1667, 0.2263], ["H", 0.3333, 0.5, 0.2263], ["H", 0.5, 0.8333, 0.2263], ["H", 0.5, 0.3333, 0.2263], ["H", 0.6667, 0.6667, 0.2263], ["H", 0.8333, 0.0, 0.2263], ["H", 0.6667, 0.1667, 0.2263], ["H", 0.8333, 0.5, 0.2263], ["H", 0.0, 0.8333, 0.2263], ["H", 0.0, 0.3333, 0.2263], ["Sr", 0.8868, 0.0913, 0.9415], ["Sr", 0.8297, 0.2548, 0.6996], ["O", 0.7066, 0.3391, 0.5586], ["O", 0.9367, 0.1144, 0.6766], ["Sr", 0.2263, 0.3293, 0.7551], ["O", 0.4879, 0.5291, 0.5582], ["O", 0.4891, 0.481, 0.624], ["O", 0.2222, 0.8962, 0.8845], ["Sr", 0.5129, 0.9418, 0.9477], ["Sr", 0.3231, 0.5318, 0.5919], ["Sr", 0.246, 0.6998, 0.7945], ["O", 0.3591, 0.8305, 0.8337], ["Sr", 0.2471, 0.511, 0.6951], ["Al", 0.8184, 0.6081, 0.7133], ["Al", 0.0477, 0.2937, 0.6547], ["N", 0.6714, 0.8605, 0.9626], ["N", 0.2208, 0.3008, 0.6588], ["O", 0.1535, 0.6558, 0.9219], ["Sr", 0.6617, 0.1634, 0.5907], ["O", 0.9455, 0.7971, 0.704], ["O", 0.3631, 0.1535, 0.6327], ["O", 0.6918, 0.4522, 0.8549], ["O", 0.6535, 0.0514, 0.9105], ["O", 0.0807, 0.5014, 0.6083], ["Al", 0.7981, 0.0439, 0.6512], ["Sr", 0.1117, 0.0648, 0.8914], ["O", 0.6727, 0.17, 0.7386], ["O", 0.151, 0.7975, 0.7617], ["Sr", 0.7604, 0.3865, 0.946], ["N", 0.1793, 0.8391, 0.967], ["Sr", 0.3241, 0.5036, 0.9361], ["O", 0.3858, 0.4244, 0.7203], ["Sr", 0.979, 0.8802, 0.7507], ["Sr", 0.1057, 0.4609, 0.885], ["O", 0.525, 0.667, 0.6902], ["O", 0.7752, 0.3931, 0.6217], ["O", 0.4934, 0.9947, 0.5581], ["N", 0.501, 0.4694, 0.9641], ["O", 0.3191, 0.675, 0.967], ["Al", 0.5558, 0.5284, 0.7048], ["O", 0.9521, 0.1659, 0.8931], ["Sr", 0.7314, 0.6097, 0.6456], ["Al", 0.3371, 0.31, 0.6318], ["Al", 0.1386, 0.668, 0.7393], ["N", 0.0204, 0.4446, 0.6643], ["N", 0.3604, 0.1857, 0.562], ["O", 0.0459, 0.2966, 0.7252], ["Sr", 0.0733, 0.0387, 0.6357], ["O", 0.9784, 0.6276, 0.8808], ["O", 0.9501, 0.5667, 0.728], ["Sr", 0.9122, 0.3613, 0.7588], ["Sr", 0.447, 0.8718, 0.8777], ["O", 0.0075, 0.512, 0.9678], ["N", 0.1802, 0.3523, 0.559], ["Al", 0.0915, 0.7571, 0.9036], ["O", 0.6964, 0.0823, 0.8556], ["O", 0.1989, 0.0967, 0.7434], ["Sr", 0.1082, 0.7606, 0.8432], ["Sr", 0.816, 0.8497, 0.5858], ["Sr", 0.2959, 0.9797, 0.5892], ["Al", 0.0208, 0.8474, 0.955], ["Sr", 0.9771, 0.585, 0.5758], ["O", 0.3894, 0.6089, 0.8916], ["O", 0.8378, 0.3408, 0.8854], ["N", 0.6875, 0.4852, 0.6887], ["O", 0.5012, 0.9056, 0.7704], ["O", 0.7774, 0.8699, 0.6424], ["Sr", 0.5857, 0.4294, 0.5833], ["Sr", 0.6875, 0.6752, 0.9377], ["O", 0.2105, 0.2428, 0.6048], ["O", 0.3382, 0.6874, 0.557], ["O", 0.7703, 0.1545, 0.7881], ["O", 0.6458, 0.8409, 0.5572], ["N", 0.4999, 0.1642, 0.979], ["Sr", 0.3758, 0.0101, 0.7417], ["Sr", 0.4969, 0.7238, 0.7403], ["O", 0.7474, 0.9411, 0.7442], ["O", 0.0035, 0.8341, 0.921], ["O", 0.4852, 0.8478, 0.6024], ["O", 0.2909, 0.2803, 0.908], ["Al", 0.6816, 0.0457, 0.7598], ["N", 0.0317, 0.0115, 0.9654], ["Sr", 0.0794, 0.7027, 0.6796], ["O", 0.7992, 0.1997, 0.9698], ["Al", 0.9648, 0.4981, 0.6332], ["O", 0.9872, 0.6806, 0.6369], ["N", 0.811, 0.6585, 0.5627], ["O", 0.812, 0.1539, 0.5589], ["Al", 0.7945, 0.4816, 0.8826], ["O", 0.1956, 0.5564, 0.7561], ["Al", 0.4922, 0.8381, 0.5695], ["Sr", 0.5059, 0.7908, 0.6469], ["Sr", 0.9925, 0.2671, 0.5888], ["Sr", 0.1563, 0.1724, 0.7016], ["Al", 0.78, 0.1505, 0.8858], ["O", 0.9304, 0.1681, 0.6298], ["N", 0.6397, 0.0414, 0.6632], ["O", 0.0351, 0.5377, 0.8217], ["O", 0.1606, 0.3266, 0.9664], ["Al", 0.2027, 0.2011, 0.5707], ["Sr", 0.4894, 0.449, 0.8808], ["Sr", 0.6001, 0.9592, 0.8162], ["Sr", 0.3008, 0.2034, 0.9503], ["Al", 0.1582, 0.6694, 0.9555], ["O", 0.158, 0.8115, 0.5588], ["Sr", 0.8028, 0.3355, 0.8314], ["Sr", 0.5886, 0.2411, 0.6559], ["N", 0.0289, 0.0308, 0.5641], ["Sr", 0.7668, 0.8786, 0.6991], ["O", 0.2636, 0.7473, 0.7139], ["O", 0.6884, 0.6383, 0.7306], ["O", 0.8615, 0.6809, 0.9671], ["O", 0.6988, 0.4919, 0.9093]]}, "structure_after_r2scan": {"lattice_angstrom": [[9.228, 5.328, 0.0], [-9.228, 5.328, 0.0], [0.0, 0.0, 52.019]], "sites_fractional": [["Si", 0.9993, 0.4971, 0.5176], ["Si", 0.161, 0.8305, 0.5277], ["Si", 0.0058, 0.0033, 0.5308], ["Si", 0.1699, 0.3353, 0.5275], ["Si", 0.3316, 0.6641, 0.5252], ["Si", 0.3426, 0.171, 0.5289], ["Si", 0.4974, 0.5064, 0.5278], ["Si", 0.6657, 0.8344, 0.5256], ["Si", 0.496, 0.9986, 0.5259], ["Si", 0.672, 0.3335, 0.5274], ["Si", 0.8276, 0.6691, 0.5304], ["Si", 0.8272, 0.1613, 0.5275], ["C", 0.1663, 0.6666, 0.5139], ["C", 0.3304, 0.9982, 0.5154], ["C", 0.1708, 0.1677, 0.5157], ["C", 0.3315, 0.5005, 0.5138], ["C", 0.498, 0.8335, 0.5139], ["C", 0.5061, 0.3392, 0.516], ["C", 0.6655, 0.6683, 0.5148], ["C", 0.836, 0.0004, 0.5157], ["C", 0.6639, 0.1646, 0.5146], ["C", 0.8344, 0.5029, 0.515], ["C", 0.9971, 0.8333, 0.5163], ["C", 0.9972, 0.3285, 0.5148], ["Si", 0.1673, 0.6676, 0.4773], ["Si", 0.3321, 0.0002, 0.4789], ["Si", 0.1678, 0.1662, 0.4795], ["Si", 0.3336, 0.4996, 0.4782], ["Si", 0.5, 0.8332, 0.478], ["Si", 0.5007, 0.3342, 0.4793], ["Si", 0.6671, 0.6672, 0.4788], ["Si", 0.8345, 0.9998, 0.4792], ["Si", 0.6654, 0.1656, 0.4785], ["Si", 0.8325, 0.5012, 0.4779], ["Si", 0.999, 0.8343, 0.4797], ["Si", 0.9994, 0.3311, 0.4777], ["C", 0.1667, 0.5, 0.4664], ["C", 0.3333, 0.8333, 0.4664], ["C", 0.1667, 1.0, 0.4664], ["C", 0.3333, 0.3333, 0.4664], ["C", 0.5, 0.6667, 0.4664], ["C", 0.5, 0.1667, 0.4664], ["C", 0.6667, 0.5, 0.4664], ["C", 0.8333, 0.8333, 0.4664], ["C", 0.6667, 1.0, 0.4664], ["C", 0.8333, 0.3333, 0.4664], ["C", 0.0, 0.6667, 0.4664], ["C", 0.0, 0.1667, 0.4664], ["Si", 0.1667, 0.5, 0.43], ["Si", 0.3333, 0.8333, 0.43], ["Si", 0.1667, 1.0, 0.43], ["Si", 0.3333, 0.3333, 0.43], ["Si", 0.5, 0.6667, 0.43], ["Si", 0.5, 0.1667, 0.43], ["Si", 0.6667, 0.5, 0.43], ["Si", 0.8333, 0.8333, 0.43], ["Si", 0.6667, 1.0, 0.43], ["Si", 0.8333, 0.3333, 0.43], ["Si", 0.0, 0.6667, 0.43], ["Si", 0.0, 0.1667, 0.43], ["C", 0.1667, 0.6667, 0.4179], ["C", 0.3333, 0.0, 0.4179], ["C", 0.1667, 0.1667, 0.4179], ["C", 0.3333, 0.5, 0.4179], ["C", 0.5, 0.8333, 0.4179], ["C", 0.5, 0.3333, 0.4179], ["C", 0.6667, 0.6667, 0.4179], ["C", 0.8333, 0.0, 0.4179], ["C", 0.6667, 0.1667, 0.4179], ["C", 0.8333, 0.5, 0.4179], ["C", 0.0, 0.8333, 0.4179], ["C", 0.0, 0.3333, 0.4179], ["Si", 0.1667, 0.6667, 0.3816], ["Si", 0.3333, 0.0, 0.3816], ["Si", 0.1667, 0.1667, 0.3816], ["Si", 0.3333, 0.5, 0.3816], ["Si", 0.5, 0.8333, 0.3816], ["Si", 0.5, 0.3333, 0.3816], ["Si", 0.6667, 0.6667, 0.3816], ["Si", 0.8333, 0.0, 0.3816], ["Si", 0.6667, 0.1667, 0.3816], ["Si", 0.8333, 0.5, 0.3816], ["Si", 0.0, 0.8333, 0.3816], ["Si", 0.0, 0.3333, 0.3816], ["C", 1.0, 0.5, 0.3696], ["C", 0.1667, 0.8333, 0.3696], ["C", 0.0, 0.0, 0.3696], ["C", 0.1667, 0.3333, 0.3696], ["C", 0.3333, 0.6667, 0.3696], ["C", 0.3333, 0.1667, 0.3696], ["C", 0.5, 0.5, 0.3696], ["C", 0.6667, 0.8333, 0.3696], ["C", 0.5, 1.0, 0.3696], ["C", 0.6667, 0.3333, 0.3696], ["C", 0.8333, 0.6667, 0.3696], ["C", 0.8333, 0.1667, 0.3696], ["Si", 1.0, 0.5, 0.3332], ["Si", 0.1667, 0.8333, 0.3332], ["Si", 0.0, 0.0, 0.3332], ["Si", 0.1667, 0.3333, 0.3332], ["Si", 0.3333, 0.6667, 0.3332], ["Si", 0.3333, 0.1667, 0.3332], ["Si", 0.5, 0.5, 0.3332], ["Si", 0.6667, 0.8333, 0.3332], ["Si", 0.5, 1.0, 0.3332], ["Si", 0.6667, 0.3333, 0.3332], ["Si", 0.8333, 0.6667, 0.3332], ["Si", 0.8333, 0.1667, 0.3332], ["C", 0.1667, 0.6667, 0.3211], ["C", 0.3333, 0.0, 0.3211], ["C", 0.1667, 0.1667, 0.3211], ["C", 0.3333, 0.5, 0.3211], ["C", 0.5, 0.8333, 0.3211], ["C", 0.5, 0.3333, 0.3211], ["C", 0.6667, 0.6667, 0.3211], ["C", 0.8333, 0.0, 0.3211], ["C", 0.6667, 0.1667, 0.3211], ["C", 0.8333, 0.5, 0.3211], ["C", 0.0, 0.8333, 0.3211], ["C", 0.0, 0.3333, 0.3211], ["H", 0.1667, 0.6667, 0.3005], ["H", 0.3333, 0.0, 0.3005], ["H", 0.1667, 0.1667, 0.3005], ["H", 0.3333, 0.5, 0.3005], ["H", 0.5, 0.8333, 0.3005], ["H", 0.5, 0.3333, 0.3005], ["H", 0.6667, 0.6667, 0.3005], ["H", 0.8333, 0.0, 0.3005], ["H", 0.6667, 0.1667, 0.3005], ["H", 0.8333, 0.5, 0.3005], ["H", 0.0, 0.8333, 0.3005], ["H", 0.0, 0.3333, 0.3005], ["Si", 0.9978, 0.4961, 0.9998], ["Si", 0.1674, 0.8326, 0.0003], ["Si", 0.0054, 0.0016, 0.9969], ["Si", 0.1676, 0.334, 0.9974], ["Si", 0.3329, 0.6685, 0.0002], ["Si", 0.3539, 0.1666, 0.004], ["Si", 0.5036, 0.4953, 0.9962], ["Si", 0.6668, 0.8357, 0.9948], ["Si", 0.4995, 0.0208, 0.0039], ["Si", 0.6411, 0.3091, 0.0037], ["Si", 0.8323, 0.6658, 0.9993], ["Si", 0.8279, 0.1707, 0.9996], ["C", 0.1639, 0.664, 0.0123], ["C", 0.3253, 0.9923, 0.0153], ["C", 0.175, 0.1684, 0.0097], ["C", 0.3359, 0.5015, 0.01], ["C", 0.5005, 0.8412, 0.0096], ["C", 0.4991, 0.3397, 0.0153], ["C", 0.6661, 0.6678, 0.0099], ["C", 0.8357, 0.0031, 0.0093], ["C", 0.6708, 0.1662, 0.016], ["C", 0.8244, 0.4907, 0.0097], ["C", 0.9994, 0.8321, 0.0116], ["C", 0.0008, 0.3322, 0.0112], ["Si", 0.1659, 0.6658, 0.0484], ["Si", 0.3309, 0.9977, 0.0502], ["Si", 0.1686, 0.1671, 0.0475], ["Si", 0.334, 0.4999, 0.0472], ["Si", 0.5009, 0.8354, 0.0476], ["Si", 0.4999, 0.3358, 0.0501], ["Si", 0.6664, 0.6673, 0.047], ["Si", 0.8338, 0.9999, 0.0468], ["Si", 0.6681, 0.1664, 0.0506], ["Si", 0.8307, 0.4975, 0.0479], ["Si", 0.9994, 0.8335, 0.0479], ["Si", 0.0007, 0.3331, 0.0478], ["C", 0.1667, 0.5, 0.0604], ["C", 0.3333, 0.8333, 0.0604], ["C", 0.1667, 1.0, 0.0604], ["C", 0.3333, 0.3333, 0.0604], ["C", 0.5, 0.6667, 0.0604], ["C", 0.5, 0.1667, 0.0604], ["C", 0.6667, 0.5, 0.0604], ["C", 0.8333, 0.8333, 0.0604], ["C", 0.6667, 1.0, 0.0604], ["C", 0.8333, 0.3333, 0.0604], ["C", 0.0, 0.6667, 0.0604], ["C", 0.0, 0.1667, 0.0604], ["Si", 0.1667, 0.5, 0.0968], ["Si", 0.3333, 0.8333, 0.0968], ["Si", 0.1667, 1.0, 0.0968], ["Si", 0.3333, 0.3333, 0.0968], ["Si", 0.5, 0.6667, 0.0968], ["Si", 0.5, 0.1667, 0.0968], ["Si", 0.6667, 0.5, 0.0968], ["Si", 0.8333, 0.8333, 0.0968], ["Si", 0.6667, 1.0, 0.0968], ["Si", 0.8333, 0.3333, 0.0968], ["Si", 0.0, 0.6667, 0.0968], ["Si", 0.0, 0.1667, 0.0968], ["C", 0.1667, 0.6667, 0.1089], ["C", 0.3333, 0.0, 0.1089], ["C", 0.1667, 0.1667, 0.1089], ["C", 0.3333, 0.5, 0.1089], ["C", 0.5, 0.8333, 0.1089], ["C", 0.5, 0.3333, 0.1089], ["C", 0.6667, 0.6667, 0.1089], ["C", 0.8333, 0.0, 0.1089], ["C", 0.6667, 0.1667, 0.1089], ["C", 0.8333, 0.5, 0.1089], ["C", 0.0, 0.8333, 0.1089], ["C", 0.0, 0.3333, 0.1089], ["Si", 0.1667, 0.6667, 0.1452], ["Si", 0.3333, 0.0, 0.1452], ["Si", 0.1667, 0.1667, 0.1452], ["Si", 0.3333, 0.5, 0.1452], ["Si", 0.5, 0.8333, 0.1452], ["Si", 0.5, 0.3333, 0.1452], ["Si", 0.6667, 0.6667, 0.1452], ["Si", 0.8333, 0.0, 0.1452], ["Si", 0.6667, 0.1667, 0.1452], ["Si", 0.8333, 0.5, 0.1452], ["Si", 0.0, 0.8333, 0.1452], ["Si", 0.0, 0.3333, 0.1452], ["C", 1.0, 0.5, 0.1572], ["C", 0.1667, 0.8333, 0.1572], ["C", 0.0, 0.0, 0.1572], ["C", 0.1667, 0.3333, 0.1572], ["C", 0.3333, 0.6667, 0.1572], ["C", 0.3333, 0.1667, 0.1572], ["C", 0.5, 0.5, 0.1572], ["C", 0.6667, 0.8333, 0.1572], ["C", 0.5, 1.0, 0.1572], ["C", 0.6667, 0.3333, 0.1572], ["C", 0.8333, 0.6667, 0.1572], ["C", 0.8333, 0.1667, 0.1572], ["Si", 1.0, 0.5, 0.1936], ["Si", 0.1667, 0.8333, 0.1936], ["Si", 0.0, 0.0, 0.1936], ["Si", 0.1667, 0.3333, 0.1936], ["Si", 0.3333, 0.6667, 0.1936], ["Si", 0.3333, 0.1667, 0.1936], ["Si", 0.5, 0.5, 0.1936], ["Si", 0.6667, 0.8333, 0.1936], ["Si", 0.5, 1.0, 0.1936], ["Si", 0.6667, 0.3333, 0.1936], ["Si", 0.8333, 0.6667, 0.1936], ["Si", 0.8333, 0.1667, 0.1936], ["C", 0.1667, 0.6667, 0.2057], ["C", 0.3333, 0.0, 0.2057], ["C", 0.1667, 0.1667, 0.2057], ["C", 0.3333, 0.5, 0.2057], ["C", 0.5, 0.8333, 0.2057], ["C", 0.5, 0.3333, 0.2057], ["C", 0.6667, 0.6667, 0.2057], ["C", 0.8333, 0.0, 0.2057], ["C", 0.6667, 0.1667, 0.2057], ["C", 0.8333, 0.5, 0.2057], ["C", 0.0, 0.8333, 0.2057], ["C", 0.0, 0.3333, 0.2057], ["H", 0.1667, 0.6667, 0.2263], ["H", 0.3333, 0.0, 0.2263], ["H", 0.1667, 0.1667, 0.2263], ["H", 0.3333, 0.5, 0.2263], ["H", 0.5, 0.8333, 0.2263], ["H", 0.5, 0.3333, 0.2263], ["H", 0.6667, 0.6667, 0.2263], ["H", 0.8333, 0.0, 0.2263], ["H", 0.6667, 0.1667, 0.2263], ["H", 0.8333, 0.5, 0.2263], ["H", 0.0, 0.8333, 0.2263], ["H", 0.0, 0.3333, 0.2263], ["Sr", 0.862, 0.0616, 0.9419], ["Sr", 0.8172, 0.2135, 0.7035], ["O", 0.7016, 0.3373, 0.5583], ["O", 0.925, 0.0746, 0.6779], ["Sr", 0.2079, 0.265, 0.756], ["O", 0.4852, 0.5241, 0.5584], ["O", 0.4755, 0.4624, 0.6257], ["O", 0.1924, 0.8512, 0.8809], ["Sr", 0.4996, 0.9314, 0.9493], ["Sr", 0.311, 0.5169, 0.5916], ["Sr", 0.2308, 0.6391, 0.7937], ["O", 0.3337, 0.746, 0.8351], ["Sr", 0.2514, 0.4711, 0.694], ["Al", 0.7984, 0.5405, 0.7159], ["Al", 0.0306, 0.2497, 0.6564], ["N", 0.6571, 0.8384, 0.9623], ["N", 0.2064, 0.2601, 0.6597], ["O", 0.1688, 0.6482, 0.9224], ["Sr", 0.6573, 0.1603, 0.5888], ["O", 0.9163, 0.7301, 0.7065], ["O", 0.362, 0.1332, 0.6324], ["O", 0.6826, 0.4086, 0.8556], ["O", 0.6254, 0.0036, 0.9101], ["O", 0.0626, 0.4727, 0.608], ["Al", 0.7858, 0.002, 0.6529], ["Sr", 0.0905, 0.0193, 0.8917], ["O", 0.6553, 0.1014, 0.7415], ["O", 0.1365, 0.7344, 0.7616], ["Sr", 0.7466, 0.384, 0.9502], ["N", 0.1792, 0.8352, 0.9668], ["Sr", 0.3437, 0.5176, 0.9394], ["O", 0.3651, 0.3639, 0.7206], ["Sr", 0.9641, 0.8188, 0.7515], ["Sr", 0.0906, 0.38, 0.8935], ["O", 0.5236, 0.612, 0.6929], ["O", 0.7596, 0.359, 0.6234], ["O", 0.4891, 0.9832, 0.5583], ["N", 0.5085, 0.4613, 0.9642], ["O", 0.3178, 0.6738, 0.9682], ["Al", 0.5415, 0.464, 0.707], ["O", 0.9219, 0.1046, 0.8934], ["Sr", 0.7167, 0.5686, 0.6486], ["Al", 0.3284, 0.2854, 0.6325], ["Al", 0.1238, 0.6033, 0.7394], ["N", 0.0045, 0.4023, 0.6648], ["N", 0.3576, 0.1784, 0.5617], ["O", 0.0176, 0.2212, 0.7295], ["Sr", 0.0671, 0.0062, 0.6355], ["O", 0.9668, 0.5724, 0.8832], ["O", 0.9329, 0.4978, 0.7293], ["Sr", 0.9006, 0.3063, 0.7655], ["Sr", 0.4228, 0.8162, 0.8799], ["O", 0.0053, 0.5083, 0.9678], ["N", 0.1711, 0.3381, 0.5595], ["Al", 0.0798, 0.7196, 0.9032], ["O", 0.6693, 0.0228, 0.8559], ["O", 0.1857, 0.0332, 0.7431], ["Sr", 0.0825, 0.6758, 0.8433], ["Sr", 0.8061, 0.8334, 0.5864], ["Sr", 0.2931, 0.9717, 0.5882], ["Al", 0.0167, 0.8344, 0.955], ["Sr", 0.975, 0.5709, 0.5747], ["O", 0.4084, 0.587, 0.8943], ["O", 0.8246, 0.2878, 0.884], ["N", 0.6703, 0.4185, 0.6908], ["O", 0.4848, 0.8358, 0.7727], ["O", 0.7671, 0.8302, 0.6432], ["Sr", 0.5785, 0.4221, 0.5836], ["Sr", 0.6891, 0.6649, 0.9361], ["O", 0.2052, 0.2217, 0.6051], ["O", 0.333, 0.6777, 0.5568], ["O", 0.7523, 0.0826, 0.791], ["O", 0.6472, 0.839, 0.5571], ["N", 0.4998, 0.1635, 0.9797], ["Sr", 0.3616, 0.9422, 0.7419], ["Sr", 0.49, 0.6503, 0.7441], ["O", 0.7317, 0.8694, 0.7478], ["O", 0.9939, 0.7988, 0.9212], ["O", 0.4815, 0.8214, 0.6025], ["O", 0.2518, 0.2576, 0.906], ["Al", 0.6667, 0.9782, 0.7625], ["N", 0.0245, 0.9997, 0.9642], ["Sr", 0.0608, 0.6532, 0.6812], ["O", 0.7936, 0.1899, 0.9694], ["Al", 0.95, 0.4619, 0.6339], ["O", 0.9716, 0.642, 0.6391], ["N", 0.8099, 0.6509, 0.5625], ["O", 0.8147, 0.1579, 0.5586], ["Al", 0.782, 0.4304, 0.8836], ["O", 0.1903, 0.4981, 0.7557], ["Al", 0.4887, 0.8253, 0.5694], ["Sr", 0.4993, 0.7514, 0.6457], ["Sr", 0.9836, 0.2365, 0.5904], ["Sr", 0.1421, 0.1241, 0.7026], ["Al", 0.7536, 0.0953, 0.8857], ["O", 0.916, 0.1264, 0.631], ["N", 0.6263, 0.9925, 0.6662], ["O", 0.9925, 0.4641, 0.8127], ["O", 0.1633, 0.3278, 0.9659], ["Al", 0.1983, 0.1889, 0.5706], ["Sr", 0.48, 0.4135, 0.8826], ["Sr", 0.581, 0.8838, 0.8186], ["Sr", 0.2837, 0.1952, 0.9502], ["Al", 0.1578, 0.6638, 0.9559], ["O", 0.1538, 0.8028, 0.5585], ["Sr", 0.7762, 0.2708, 0.8325], ["Sr", 0.5814, 0.1977, 0.6569], ["N", 0.0226, 0.0195, 0.5642], ["Sr", 0.7514, 0.8359, 0.7012], ["O", 0.2454, 0.6913, 0.7138], ["O", 0.666, 0.5593, 0.7345], ["O", 0.8564, 0.6732, 0.9673], ["O", 0.6883, 0.4516, 0.9096]]}, "definitions": "The barrier for holes is the channel's valence edge less the insulator's, and that for electrons is the insulator's conduction edge less the channel's. By our own rule, the glass's valence edge passes over one filled level for every 20 anions, which in oxides usually puts it 0.2 to 0.7 eV under the highest, and with nitrogen can put it further. Its conduction edge passes over up to as many empty levels that are spread over fewer than ten atoms.", "run_times": ["r²SCAN and HSE06 on the channel's crystal (8 atoms): 8 s on 16 vCPUs (Intel Xeon).", "melt, quench and vibrations of the glass with PET-MAD, 6 runs (110 atoms): 1,817 to 2,753 s each on 4 vCPUs (AMD EPYC).", "r²SCAN relaxation of the glass in the DFT code, 6 runs (110 atoms): 222 to 830 s each on 16 vCPUs (AMD EPYC, Intel Xeon).", "levels of the glass in the DFT code, once with HSE06 and twice with dielectric-dependent PBE0, 6 runs (110 atoms): 253 to 592 s each on 16 vCPUs (AMD EPYC, Intel Xeon).", "melt and quench of the insulator on the channel with PET-MAD, 10 runs (281 atoms): 626 to 1,170 s each on 16 vCPUs (AMD EPYC, Intel Xeon).", "r²SCAN relaxation of the stack in the DFT code, 10 runs (377 atoms): 323 to 743 s each on 16 vCPUs (AMD EPYC, Intel Xeon)."]}